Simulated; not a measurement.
{"formula": "PdPtTeO6", "space_group": "P-31c", "property": "refractive index and optical absorption", "method": {"name": "r²SCAN by independent particles, moved to HSE06's gap, without excitons, local fields, phonons or spin–orbit coupling", "program": "dft", "known_error": "We have no test on magnets, and in our tests on 54 other crystals with direct gaps over 1.2 eV, it missed the refractive index measured below the gap by 3% on average."}, "notes": ["Spin–orbit coupling, which is left out, may change the gap and this spectrum.", "The onsets share the error of HSE06's gap. In our one test on a magnet of a 4d or 5d metal HSE06's gap was about 2 eV wider than the measured one, and in 44 magnetic insulators of 3d metals it missed by 0.7 eV on average.", "The remaining notes are on the crystal's structure and ground state.", "r²SCAN can choose the wrong magnetic order, or give one to a crystal that really has none."], "caution": "Some of these results are doubtful; see the notes after them.", "values": {"refractive_index_at_long_wavelengths": 2.48, "electronic_permittivity": 6.15, "refractive_index_at_589_nm": 2.7, "refractive_index_at_589_nm_by_polarisation": {"across c": 2.73, "along c": 2.64}, "birefringence_at_long_wavelengths": 0.12, "birefringence_at_589_nm": 0.082, "abbe_number": null, "onset_of_direct_absorption_at_1_per_μm_eV": 2.68, "onset_above_band_gap_eV": 0.02, "onset_of_direct_absorption_at_10_per_μm_eV": 2.86, "direct_absorption_at_589_nm_per_μm": 0, "efficiency_of_an_ideal_solar_cell_0.5_μm_thick_by_direct_absorption_percent": 9.1}, "structure": {"cell": {"a": 5.194, "c": 9.192}, "sites": [["Pd", "2b", 0, 0, 0], ["Pt", "2c", "1/3", "2/3", 0.25], ["Te", "2d", "2/3", "1/3", 0.25], ["O", "12i", 0.008, 0.3622, 0.6345]], "relaxed_in": "r²SCAN", "starting_structure": "a calculated one from the Alexandria database"}, "ground_state": {"method": "r²SCAN", "program": "dft", "energy_above_hull_meV_per_atom": 16, "magnetic_order": "antiferromagnetic"}, "notes_on_the_results": {"notes": ["Every transition is moved up by 1.41 eV, which makes the least direct gap 2.66 eV, as in HSE06. That is also its band gap, to within 0.02 eV.", "The transition across r²SCAN's least direct gap, at L, is weak: its Kane energy 2|p|²/m is 0.06 eV, as a mean over polarisations (0.08 across c and 0.03 along c). No transition at that point up to 3.0 eV higher has a mean Kane energy of 1 eV.", "Up to 10 eV, the mean ε₂, smoothed, has peaks of 6.8 at 3.2 eV, 5.6 at 4.7 eV, 6.6 at 6.3 eV and 5.6 at 7.7 eV.", "The mean index rises by 0.2965 from 656 to 486 nm, for an Abbe number of 5.7, which doesn't count, since the crystal absorbs at or near those wavelengths.", "Sunlight (AM1.5G) offers 4.4 mA/cm² above the band gap of 2.66 eV, of which a film 500 nm thick on a mirror, with no reflection at its front, absorbs 4.2. With only the radiative loss of a perfect absorber with that gap, a film's efficiency would be 9.1%. That is as uncertain as the absorption near the edge.", "The shift exceeds the gap that it corrects, so the strength of the absorption near the edge is uncertain. Where that absorption is strong, the index is uncertain too, even at long wavelengths. In a magnet one shift for all transitions is crude, and those within an ion's own shell, which colour many such crystals, are missing. If p, d or f levels of Pt and Te form a band edge, spin–orbit coupling mixes them, which can brighten a weak or forbidden transition, though not one that parity forbids.", "The remaining notes are on the crystal's structure and ground state.", "Without a U, the gap in r²SCAN of a compound with moments on an open d shell can be several times too narrow."]}, "run_times": {"this_property": ["HSE06 single point with band energies (18 atoms, 48 k-points, bands at 3 k-points, spin-polarised): 62 s on 16 vCPUs (AMD EPYC).", "r²SCAN single point with independent-particle optics, 2 runs (18 atoms, 196 k-points, spin-polarised): 39 s (1 k-point for the optics, 43 empty bands) and 5.7 min (69 empty bands) on 16 vCPUs.", "Together these used 2.0 vCPU-hours."]}}